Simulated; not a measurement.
{"material": "amorphous SiO₂/largely crystalline HfO₂ with an oxide layer of 75% Be and 25% Ti", "family": "dipole layers between amorphous silica and largely crystalline hafnia", "design": {"dopant": "Ti", "codopant": "Be", "share": 75}, "added_cations_1e14_per_cm2": {"Be": 5.44, "Ti": 1.81}, "method": "Learned potentials made this structure. NEP89 quenched the two films, and PET-MAD relaxed them, and then, with every mass set to 25 u, melted the middle of the stack at 5000 K, held it at 3200 K for 4.5 ps, cooled it to 1400 K in 9 ps and then to 100 K, and relaxed it. r²SCAN at 500 eV (PAW, Γ point, dipole correction) then relaxed it for up to 12 steps, towards 0.12 eV/Å. Atoms tagged 0 stayed where the potentials put them, and those tagged 2 moved as one body. The undoped stacks' and crystalline oxides' values were calculated beforehand in the DFT code, with the same PAW files. A threshold shift is the vacuum step of a blank, which is the same stack with a layer of HfO₂, less this stack's.", "check_against_measurements": "This method missed its check: for six elements, differences between mean shifts were 0.32 V off, where 0.25 was allowed and predicting no change gives 0.44. That supports a large change's direction, and not its size. The other quantities are unchecked. No measured shift was compared for Be. Measured with Ti alone, in other stacks: about +0.25 V for 1 nm of its oxide (Maeng et al., Applied Physics Letters 96, 082905, 2010).", "limits": "There is no silicon channel, gate metal or fixed charge, and the layer was put at the interface by hand. The potentials have no explicit long-range electrostatics. PET-MAD's energies favour large dipoles more than r²SCAN's do, so it probably exaggerates differences between layers. The slab's free faces can set its gap. The melt's height is fixed by an assumed volume for each oxide, which the added thickness mostly repeats.", "note": "This is one small glass. Its step scatters from glass to glass by 0.6 to 1.2 V, depending on the layer, so only the mean of many is a prediction. A state's shares are as the DFT code divides it among the atoms, and another division would give other shares.", "zero_of_the_shifts": "The blank only adds HfO₂ to HfO₂, which should shift nothing, yet its vacuum step lies 0.26 ± 0.05 V from that of the stack with no layer, for an unknown cause. So the zero of these shifts is unsure by about that much, and those from the blank were mostly more negative than the measured ones.", "threshold_shift_of_all_cells_V": {"mean": 0.125, "standard_error": 0.074, "cells": 128, "mean_from_the_stack_with_no_layer": 0.389}, "r2SCAN": {"vacuum_step_hafnia_less_silica_eV": -1.923, "slab_gap_eV": 3.718, "highest_filled_state_shares": {"O": 0.94, "Si": 0.03, "Hf": 0.0, "Be": 0.01, "Ti": 0.01}, "lowest_empty_state_shares": {"O": 0.19, "Si": 0.01, "Hf": 0.03, "Be": 0.01, "Ti": 0.76}, "threshold_shift_V": 0.301, "largest_force_left_eV_per_angstrom": 0.085, "dopants": {"Be": {"effective_coordination_number": 2.95, "oxygen_bond_angstrom": 1.572, "share_of_its_oxygens_on_Si": 0.29, "share_of_its_oxygens_on_Hf": 0.57}, "Ti": {"effective_coordination_number": 4.13, "oxygen_bond_angstrom": 1.855, "share_of_its_oxygens_on_Si": 0.33, "share_of_its_oxygens_on_Hf": 0.56}}, "Si_O_Si_bridges": 45, "oxygens_on_one_Si": 6, "O_O_bonds": 0}, "structure_from_the_learned_potentials": {"cell_angstrom": [10.5, 10.5, 28.0], "elements": "O Si O Si O O O Si Si Si Si O O O O O O O Si O O O O O O O O Si Si O O O Si Si Si Si O O O O O Si O Si Si O O Si O O O Si Si Si O O Si O O O O O O O O O O Si Si O O Si O O O O Hf O Hf O Hf O O O O O O O Hf O O O O Hf O Hf Hf Hf Hf Hf O O O O O O O O Hf Hf O O O O O O O O Hf Hf O O Hf O Hf O O Hf O Hf O Hf O O Hf O Hf O Hf Hf O Hf O O Be O Be O O O O O O O O Ti Be Be O Ti Be Be", "tags": "111000110111011110001100110111010010110011110001111000000001000001000001122112111111121221121221221122221211112111222112122222222112112122121122111111111111111111", "positions_angstrom": [[8.816, 7.381, 11.654], [3.761, 1.329, 12.091], [6.753, 2.4, 9.989], [8.991, 2.382, 6.417], [5.299, 9.043, 7.316], [9.316, 6.219, 5.331], [0.733, 1.93, 13.854], [9.33, 1.33, 11.427], [4.609, 7.704, 7.899], [1.871, 5.174, 11.391], [6.531, 2.092, 11.551], [1.778, 10.203, 10.231], [9.418, 9.768, 7.678], [10.018, 2.778, 11.671], [7.378, 5.183, 10.057], [3.18, 6.141, 11.518], [4.428, 5.123, 9.504], [3.86, 3.095, 8.204], [1.38, 1.75, 6.776], [6.755, 5.609, 5.323], [1.581, 4.095, 12.582], [4.542, 7.654, 9.544], [10.026, 8.776, 5.33], [5.055, 3.831, 6.064], [7.871, 1.424, 12.192], [8.939, 1.0, 9.872], [8.08, 2.36, 7.771], [4.461, 6.356, 10.55], [10.063, 6.992, 10.763], [1.246, 8.647, 12.58], [10.437, 7.407, 7.529], [5.383, 1.091, 17.036], [5.292, 5.45, 5.997], [2.692, 6.386, 6.348], [2.632, 0.858, 9.478], [8.342, 5.941, 8.957], [5.688, 6.257, 11.591], [9.796, 5.814, 9.647], [0.071, 2.704, 6.689], [8.96, 0.892, 5.712], [2.002, 4.428, 9.925], [0.248, 3.233, 13.081], [0.706, 6.258, 11.611], [1.353, 10.054, 11.797], [9.948, 10.167, 6.18], [8.339, 5.241, 7.516], [8.464, 3.611, 5.498], [7.634, 1.465, 9.014], [10.363, 0.201, 11.938], [2.668, 0.225, 12.573], [6.198, 3.63, 12.113], [4.161, 2.634, 6.682], [5.199, 0.071, 7.831], [8.218, 5.172, 5.897], [0.951, 0.298, 6.178], [2.693, 2.35, 6.01], [10.4, 7.28, 5.898], [2.547, 5.174, 7.441], [3.906, 0.121, 8.809], [10.426, 8.367, 9.911], [8.208, 7.57, 8.797], [5.4, 6.366, 7.364], [3.919, 6.022, 5.314], [6.625, 0.3, 8.539], [1.715, 1.569, 8.339], [3.137, 1.872, 10.671], [4.995, 1.237, 6.705], [9.597, 8.398, 8.528], [3.162, 4.442, 8.769], [3.12, 7.67, 7.242], [1.366, 6.71, 5.496], [6.86, 5.141, 11.612], [8.047, 2.822, 18.77], [1.803, 9.84, 22.682], [1.804, 6.342, 22.686], [0.274, 4.625, 17.061], [4.082, 4.652, 18.581], [1.801, 2.839, 22.683], [6.719, 9.926, 17.501], [0.045, 6.328, 18.99], [4.137, 1.157, 18.608], [2.802, 4.7, 16.913], [2.869, 2.763, 18.576], [5.312, 6.436, 18.909], [4.12, 3.992, 14.792], [4.208, 4.592, 20.673], [8.026, 6.18, 18.329], [9.458, 4.598, 20.672], [2.954, 8.091, 22.258], [5.35, 9.902, 19.091], [8.107, 9.843, 18.937], [9.461, 8.09, 20.673], [0.091, 9.782, 18.954], [2.95, 1.09, 22.255], [6.729, 1.092, 20.869], [1.382, 6.335, 17.35], [0.368, 9.84, 21.153], [5.619, 6.342, 21.157], [4.001, 8.144, 18.557], [9.131, 7.994, 18.505], [9.455, 1.096, 20.67], [1.483, 4.592, 20.868], [9.494, 9.844, 22.621], [9.492, 2.844, 22.622], [2.794, 6.375, 18.812], [9.496, 6.342, 22.628], [7.786, 8.28, 16.957], [0.094, 8.004, 17.048], [1.234, 9.713, 17.223], [9.218, 4.521, 18.451], [6.733, 4.593, 20.867], [8.328, 3.936, 16.595], [0.112, 2.856, 18.976], [4.503, 6.484, 15.817], [4.204, 1.091, 20.672], [7.055, 6.341, 22.686], [4.245, 9.843, 22.63], [5.48, 4.543, 17.078], [6.715, 2.766, 17.148], [8.2, 1.092, 22.254], [2.857, 10.097, 18.389], [4.245, 6.339, 22.626], [8.204, 8.091, 22.257], [1.488, 8.091, 20.867], [2.951, 4.589, 22.257], [7.052, 2.844, 22.684], [6.735, 8.09, 20.868], [5.615, 2.843, 21.156], [7.054, 9.84, 22.683], [9.292, 1.106, 18.545], [2.389, 1.963, 15.694], [5.616, 9.84, 21.157], [7.937, 1.006, 16.967], [7.342, 5.961, 15.325], [0.365, 2.842, 21.154], [1.832, 6.902, 15.074], [8.202, 4.592, 22.256], [1.479, 1.091, 20.866], [1.413, 2.94, 17.233], [0.367, 6.343, 21.157], [5.387, 2.868, 19.003], [6.4, 6.636, 16.9], [4.21, 8.097, 20.675], [4.242, 2.841, 22.625], [1.355, 0.998, 14.839], [5.333, 1.015, 11.745], [3.225, 2.767, 14.638], [1.123, 9.911, 15.161], [9.713, 4.026, 14.053], [2.682, 8.086, 16.957], [7.844, 5.414, 12.874], [0.365, 1.121, 17.144], [5.334, 8.439, 17.081], [9.648, 7.387, 14.126], [4.027, 2.231, 13.401], [8.014, 4.389, 14.758], [8.716, 6.77, 13.017], [5.237, 3.283, 14.014], [6.614, 3.132, 14.84], [0.704, 8.142, 14.257], [4.19, 4.961, 15.92], [3.236, 7.293, 15.666]]}, "structure_after_r2SCAN": {"cell_angstrom": [10.5, 10.5, 28.0], "elements": "O Si O Si O O O Si Si Si Si O O O O O O O Si O O O O O O O O Si Si O O O Si Si Si Si O O O O O Si O Si Si O O Si O O O Si Si Si O O Si O O O O O O O O O O Si Si O O Si O O O O Hf O Hf O Hf O O O O O O O Hf O O O O Hf O Hf Hf Hf Hf Hf O O O O O O O O Hf Hf O O O O O O O O Hf Hf O O Hf O Hf O O Hf O Hf O Hf O O Hf O Hf O Hf Hf O Hf O O Be O Be O O O O O O O O Ti Be Be O Ti Be Be", "tags": "111000110111011110001100110111010010110011110001111000000001000001000001122112111111121221121221221122221211112111222112122222222112112122121122111111111111111111", "positions_angstrom": [[8.847, 7.563, 11.624], [3.745, 1.575, 12.099], [6.688, 2.424, 9.99], [8.991, 2.382, 6.417], [5.299, 9.043, 7.316], [9.316, 6.219, 5.331], [0.366, 2.152, 13.85], [9.306, 1.518, 11.424], [4.609, 7.704, 7.899], [1.856, 5.25, 11.371], [6.516, 2.2, 11.573], [1.847, 10.286, 10.317], [9.418, 9.768, 7.678], [9.892, 3.027, 11.62], [7.349, 5.217, 10.041], [3.177, 6.185, 11.512], [4.422, 5.133, 9.515], [3.86, 3.095, 8.204], [1.38, 1.75, 6.776], [6.755, 5.609, 5.323], [1.562, 4.173, 12.572], [4.52, 7.681, 9.532], [10.026, 8.776, 5.33], [5.055, 3.831, 6.064], [7.862, 1.56, 12.218], [8.908, 1.1, 9.897], [8.08, 2.36, 7.771], [4.437, 6.393, 10.531], [10.072, 7.071, 10.76], [1.235, 8.884, 12.656], [10.437, 7.407, 7.529], [5.394, 1.653, 16.893], [5.292, 5.45, 5.997], [2.692, 6.386, 6.348], [2.664, 0.904, 9.478], [8.342, 5.941, 8.957], [5.668, 6.358, 11.563], [9.77, 5.84, 9.705], [0.071, 2.704, 6.689], [8.96, 0.892, 5.712], [1.991, 4.477, 9.921], [0.116, 3.485, 13.036], [0.725, 6.365, 11.613], [1.364, 10.278, 11.863], [9.948, 10.167, 6.18], [8.339, 5.241, 7.516], [8.464, 3.611, 5.498], [7.598, 1.497, 9.02], [10.38, 0.428, 11.916], [2.609, 0.551, 12.661], [6.213, 3.766, 12.113], [4.161, 2.634, 6.682], [5.199, 0.071, 7.831], [8.218, 5.172, 5.897], [0.951, 0.298, 6.178], [2.693, 2.35, 6.01], [10.4, 7.28, 5.898], [2.547, 5.174, 7.441], [3.906, 0.121, 8.809], [10.47, 8.403, 9.875], [8.208, 7.57, 8.797], [5.4, 6.366, 7.364], [3.919, 6.022, 5.314], [6.625, 0.3, 8.539], [1.715, 1.569, 8.339], [3.186, 1.979, 10.613], [4.995, 1.237, 6.705], [9.597, 8.398, 8.528], [3.162, 4.442, 8.769], [3.12, 7.67, 7.242], [1.366, 6.71, 5.496], [6.851, 5.269, 11.586], [8.063, 3.375, 18.678], [1.813, 10.412, 22.532], [1.814, 6.914, 22.536], [0.284, 5.177, 16.93], [4.102, 5.212, 18.421], [1.811, 3.411, 22.532], [6.75, 10.484, 17.33], [0.054, 6.899, 18.851], [4.156, 1.708, 18.466], [2.832, 5.227, 16.757], [2.887, 3.295, 18.394], [5.338, 6.998, 18.749], [4.179, 4.494, 14.606], [4.218, 5.164, 20.522], [8.04, 6.744, 18.182], [9.467, 5.17, 20.521], [2.964, 8.662, 22.108], [5.385, 10.461, 18.934], [8.124, 10.403, 18.774], [9.471, 8.662, 20.523], [0.104, 10.32, 18.818], [2.96, 1.662, 22.105], [6.738, 1.664, 20.719], [1.407, 6.859, 17.212], [0.378, 10.412, 21.003], [5.628, 6.914, 21.007], [4.043, 8.704, 18.397], [9.144, 8.547, 18.348], [9.464, 1.668, 20.52], [1.493, 5.164, 20.718], [9.504, 10.416, 22.471], [9.502, 3.416, 22.472], [2.824, 6.923, 18.667], [9.506, 6.914, 22.478], [7.815, 8.834, 16.794], [0.106, 8.539, 16.877], [1.258, 10.246, 17.118], [9.232, 5.084, 18.33], [6.742, 5.165, 20.716], [8.34, 4.488, 16.522], [0.134, 3.424, 18.825], [4.5, 7.014, 15.679], [4.214, 1.663, 20.522], [7.065, 6.913, 22.535], [4.255, 10.415, 22.48], [5.496, 5.09, 16.926], [6.721, 3.307, 17.053], [8.209, 1.664, 22.104], [2.891, 10.653, 18.254], [4.255, 6.911, 22.476], [8.214, 8.663, 22.106], [1.498, 8.663, 20.716], [2.96, 5.161, 22.106], [7.062, 3.416, 22.533], [6.745, 8.662, 20.718], [5.624, 3.415, 21.006], [7.064, 10.412, 22.533], [9.31, 1.674, 18.398], [2.3, 2.554, 15.446], [5.626, 10.412, 21.007], [7.964, 1.587, 16.839], [7.341, 6.461, 15.173], [0.375, 3.414, 21.003], [1.807, 7.311, 15.06], [8.212, 5.164, 22.106], [1.489, 1.663, 20.716], [1.425, 3.499, 17.066], [0.377, 6.915, 21.006], [5.401, 3.43, 18.86], [6.42, 7.187, 16.734], [4.22, 8.669, 20.525], [4.252, 3.413, 22.475], [1.272, 1.441, 14.765], [5.312, 1.154, 11.867], [3.211, 3.322, 14.433], [1.117, 10.37, 15.092], [9.72, 4.453, 13.981], [2.709, 8.645, 16.821], [7.808, 5.661, 12.824], [0.405, 1.661, 17.022], [5.358, 9.0, 16.918], [9.589, 7.706, 14.108], [4.0, 2.655, 13.27], [8.027, 4.841, 14.695], [8.674, 7.053, 13.005], [5.291, 3.7, 13.874], [6.632, 3.59, 14.791], [0.605, 8.528, 14.33], [4.23, 5.476, 15.743], [3.226, 7.804, 15.553]]}, "run_times": ["melt and quench of 2 cells with the learned potential PET-MAD, 64 runs (162 atoms): 3,351 to 7,059 s each on 4 vCPUs (AMD EPYC).", "r²SCAN relaxation, 128 runs (162 atoms): 124 to 1,234 s each on 16 vCPUs (AMD EPYC, Intel Xeon).", "HSE06 single point, 4 runs (162 atoms): 381 to 1,154 s each on 16 vCPUs (AMD EPYC, Intel Xeon)."]}